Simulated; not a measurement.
{"formula": "MnV2TeO7", "space_group": "P-1", "property": "vacancy", "of": {"defect": "Te vacancy", "charge": 0}, "method": {"name": "r²SCAN+U (U = 1.7 eV on Mn and 1 eV on V) supercell, relaxed in a fixed cell", "program": "dft", "known_error": ""}, "notes": ["It is in a ferromagnetic supercell of 88 atoms that repeats every 10.8 Å.", "No start put an electron or a hole on a chosen atom, so a lower state in which one is trapped may have been missed.", "In the compound the chemical potential of Te is at most its element's, and wherever it is lower, the vacancy costs less by as much.", "Only the neutral defect was calculated, though in a crystal with a gap a charged one may cost less.", "The values leave out spin–orbit coupling.", "The remaining notes are on the crystal's structure and ground state.", "In our tests on oxides, the gap in r²SCAN with a U missed measured ones by 0.5 eV on average, and was about as often too wide as too narrow.", "r²SCAN+U can choose the wrong magnetic order, or give one to a crystal that really has none."], "values": {"formation_energy_with_its_atom_put_in_its_element_eV": 1.84, "the_same_with_no_atom_moved_eV": 6.64, "element_as": "trigonal Te (space group P3_121)", "change_of_net_moment_muB": -4.0}, "structure": {"cell": {"a": 6.71, "b": 6.906, "c": 7.843, "alpha": 94.22, "beta": 113.66, "gamma": 114.83}, "sites": [["Mn", "2i", 0.0573, 0.4322, 0.3213], ["V", "2i", 0.0081, 0.0671, 0.8268], ["V", "2i", 0.4737, 0.6129, 0.8306], ["Te", "2i", 0.4452, 0.8088, 0.2143], ["O", "2i", 0.0529, 0.1317, 0.3474], ["O", "2i", 0.1542, 0.7568, 0.2463], ["O", "2i", 0.2345, 0.0911, 0.0852], ["O", "2i", 0.2509, 0.595, 0.6173], ["O", "2i", 0.2888, 0.7251, 0.9417], ["O", "2i", 0.3224, 0.3181, 0.8667], ["O", "2i", 0.3538, 0.5147, 0.2457]], "relaxed_in": "r²SCAN+U (U = 1.7 eV on Mn and 1 eV on V)", "starting_structure": "a measured one from the Crystallography Open Database"}, "ground_state": {"method": "r²SCAN+U", "program": "dft", "energy_above_hull_meV_per_atom": 0, "magnetic_order": "ferromagnetic"}, "notes_on_the_results": {"notes": ["Relaxing moves the nearest atoms: 3 O by 0.09 to 0.31 Å outwards. The only distance that shortens by 0.4 Å or more, to under 3.6 Å, is O–V, from 2.12 to 1.66 Å.", "The crystal's gap in r²SCAN+U is 1.38 eV, and the vacancy leaves 2.0 empty states in it, about 0.9 eV above the valence band.", "A learned potential (PET-OMat) gave DFT its first guess, and found no other low minimum by pushing the atoms around this vacancy. Ten further starting structures for DFT had a new bond or two between the vacancy's anions, or one anion moved into the empty site. Those gave no clearly lower form. Also relaxed: the same site from the undistorted crystal, 0.05 eV higher (its largest move is O's 0.39 Å and its shortest new contact is O–V at 1.65 Å); the same site from a starting structure with bonded anions, 2.40 eV higher (its largest move is O's 1.17 Å and its shortest new contact is O–O at 1.45 Å); the same site from a starting structure with bonded anions, 2.50 eV higher (its largest move is O's 0.93 Å and its shortest new contact is O–O at 1.42 Å); the same site from a starting structure with an anion in the empty site, 3.01 eV higher; the same site from a starting structure with an anion in the empty site, 3.09 eV higher; the same site from a starting structure with bonded anions, 3.19 eV higher; the same site from a starting structure with bonded anions, 3.53 eV higher; the same site from a starting structure with bonded anions, 6.67 eV higher."]}, "run_times": {"this_property": ["The learned potential PET-OMat, relaxations of a supercell with a vacancy (87 atoms, 1 defect position): 2.1 min on 16 vCPUs (AMD EPYC).", "r²SCAN+U relaxation in a fixed cell, 13 runs (8 k-points, spin-polarised): from 1.7 min (88 atoms, 7 steps) to 20 min (87 atoms, 30 steps) on 16 vCPUs, summing to 80 min.", "r²SCAN+U single point, 5 runs (spin-polarised): from 13 s (22 atoms, 72 k-points) to 1.7 min (87 atoms, 18 k-points) on 16 vCPUs, summing to 5.3 min.", "Together these used 23 vCPU-hours.", "Its runs, timed or not, include those on the perfect crystal, but not any shared ones behind its element's energy."]}}